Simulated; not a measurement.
{"series": "A molecule breaks one of a surface atom's bonds (the etchant: HCl; the proton's relay: none; the surface: β-Si₃N₄(0001) with 6.0 NH₂ and 6.0 NH per nm²; the site: 1; the atom's end groups at first: F; the reacting element: Zr; the kind of bond: one to the solid; the earlier steps' gas: HF)", "what_changes": "the number of earlier steps on that atom", "about": "These values are gathered from the members' own records, and the series may have further members that aren't given here. A pair of members is compared in the methods that have both. The methods disagree on it if two put it in opposite orders, each by more than any stated margin, and it's otherwise too close to tell if one is within that margin. Signs are counted likewise. A percentage is null where the mean size is within the margin. Agreement between methods doesn't show that they're right.", "quantities": [{"quantity": "the reaction energy, in eV", "methods_and_checks": ["Plane-wave PAW DFT on slabs in VASP 6.6.1, with no zero-point terms. A learned potential proposed the structures, r²SCAN+rVV10 converged them, and any other method is a single point on those. Where 17 saddles from the same search were set against experiments, mostly for small molecules on silicon and metals, r²SCAN+rVV10's energy from the gas was off by 0.38 eV on average (70% of their mean size), and too low in 16. Against seven measured activation energies of eliminations from silanes, halodisilanes and germanes in the gas, r²SCAN+rVV10 with zero-point terms was off by 0.18 eV on average (8%), and missed our mark on the changes between like reactions (0.28 eV off, or about 100% of their mean size). On those molecules ωB97M-V (7%) and CCSD(T) (5%) met our marks. The highest step of one atom's removal didn't predict the measured activation energies of eight whole etches of Si and SiO₂, and missed our mark. Three of those, all by halogens or their atoms, had a stage for which no path to a stable product was found, and the other five were off by 0.8 eV on average (about 80%). These checks, and any counts of repeated searches, are from calculations in our DFT code, another code. The quickest 26 of 28 steps that were searched afresh in both codes had the same sort of outcome, though in one a search found only a part of the path. Their r²SCAN+rVV10 barriers and other energies differed by a mean 0.018 eV (under 2%), and by at most 0.05 eV but for two reaction energies (0.13 and 0.28 eV), whose searches probably found different products. The other 2 weren't compared. RPBE has no dispersion term, so can put a state that dispersion binds, as it does a large adsorbed molecule, far too high. The methods' agreement is therefore also counted without it."], "agreement": {"margin": 0.03, "all methods but RPBE": {"on_each_pair's_order": {"agree": 3, "disagree": 0}}, "all methods": {"on_each_pair's_order": {"agree": 2, "disagree": 1}}, "HSE06-D3(BJ) against r²SCAN+rVV10": {"on_each_pair's_order": {"agree": 3, "disagree": 0}, "mean_difference": 0.08, "mean_absolute_difference_as_percent_of_the_mean_size": 7.1}, "rev-vdW-DF2 against r²SCAN+rVV10": {"on_each_pair's_order": {"agree": 3, "disagree": 0}, "mean_difference": 0.07, "mean_absolute_difference_as_percent_of_the_mean_size": 13.9}, "RPBE against r²SCAN+rVV10": {"on_each_pair's_order": {"agree": 2, "disagree": 1}, "mean_difference": 0.0433, "mean_absolute_difference_as_percent_of_the_mean_size": 61.7}}}, {"quantity": "the adsorption energy, in eV"}]}